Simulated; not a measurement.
{"formula": "NaCaPO4", "space_group": "Cmcm", "property": "refractive index and optical absorption", "method": {"name": "r²SCAN by independent particles, moved to HSE06's gap, without excitons, local fields, phonons or spin–orbit coupling", "program": "dft", "known_error": "In our tests on 54 crystals with direct gaps over 1.2 eV, it missed the refractive index measured below the gap by 3% on average, while Abbe numbers were about a quarter too high, and absorption near the edge was often only half the measured."}, "notes": ["The onsets share the error of HSE06's gap. In our tests on 19 crystals other than halides to which it gave over 6 eV, HSE06 missed the measured gap, mostly an edge of absorption, by 0.65 eV on average, and was usually too narrow.", "The remaining notes are on the crystal's structure and ground state.", "The gap in r²SCAN is typically 20 to 30% too narrow, by our tests."], "structure": {"cell": {"a": 5.583, "b": 8.907, "c": 7.068}, "sites": [["Na", "4c", 0, 0.3157, 0.25], ["Ca", "4a", 0, 0, 0], ["P", "4c", 0, 0.6511, 0.25], ["O", "8f", 0, 0.2515, 0.5722], ["O", "8g", 0.2257, 0.5473, 0.25]], "relaxed_in": "r²SCAN", "starting_structure": "a calculated one from the Open Quantum Materials Database"}, "values": {"refractive_index_at_long_wavelengths": 1.6, "electronic_permittivity": 2.56, "refractive_index_at_589_nm": 1.61, "refractive_index_at_589_nm_by_polarisation": {"along a": 1.6, "along b": 1.62, "along c": 1.61}, "birefringence_at_long_wavelengths": 0.019, "birefringence_at_589_nm": 0.019, "abbe_number": 73, "onset_of_direct_absorption_at_1_per_μm_eV": 7.47, "onset_above_band_gap_eV": 0.82, "onset_of_direct_absorption_at_10_per_μm_eV": 8.49, "direct_absorption_at_589_nm_per_μm": 0, "efficiency_of_an_ideal_solar_cell_0.5_μm_thick_by_direct_absorption_percent": 0.0}, "ground_state": {"method": "r²SCAN", "program": "dft", "energy_above_hull_meV_per_atom": 11, "magnetic_order": "none"}, "notes_on_the_results": {"notes": ["Every transition is moved up by 1.09 eV, which makes the least direct gap 6.66 eV, as in HSE06. That is also its band gap.", "The transition across r²SCAN's least direct gap, at Γ, is forbidden or nearly so: its Kane energy 2|p|²/m is under 0.01 eV. The first transition at that point whose mean Kane energy is 1 eV or more lies 1.45 eV higher.", "Direct absorption that is under 1 per μm, but can still matter in a thick piece, begins at the least direct gap of 6.66 eV.", "Some polarisation reaches 1 per μm at 6.98 eV, and at 8.05 eV all of them do, a spread of 1.07 eV. By axis, it is first reached at 6.98 eV along a, 8.05 eV along b and 7.66 eV along c.", "Up to 14 eV, the mean ε₂, smoothed by 0.1 eV, has peaks of 2.5 at 9.5 eV and 4.0 at 11.0 eV.", "The remaining notes are on the crystal's structure and ground state.", "The crystal lies 11 meV per atom above another structure of this formula, one from the Materials Project in space group Pna2_1."]}, "run_times": {"this_property": ["HSE06 single point (14 atoms, 32 k-points): 8 s on 16 vCPUs (Intel Xeon).", "r²SCAN single point with independent-particle optics (14 atoms, 96 k-points, 48-point k-mesh for the optics, 101 bands, k·p interpolation between the k-points): 59 s on 4 vCPUs (Intel Xeon).", "r²SCAN single point with independent-particle optics (14 atoms, 96 k-points, 1 k-point for the optics, 38 empty bands): 16 s on 4 vCPUs (Intel Xeon).", "Together these used 7.1 vCPU-minutes."]}}